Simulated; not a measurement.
{"material": "amorphous Si₇₉Zr₂₁ oxynitride with 50% N", "family": "silicate glasses and oxynitrides", "design": {"base": "Si", "second": "Zr", "second_percent": 21, "third": null, "third_percent": 0, "fourth": null, "fourth_percent": 0, "nitrogen": 50}, "nominal_atomic_percent": {"N": 30.77, "O": 30.77, "Si": 30.38, "Zr": 8.08}, "method": "One cell of this glass, which learned potentials quenched from the melt and DFT then relaxed. One cell's values scatter about the glass's. Springs kept the hot anions from pairing. So fast a quench leaves more disorder than a real glass has, and the composition may really crystallise or unmix. VASP then calculated the cells in r²SCAN+rVV10 at one k-point, without spin. A cell counts as relaxed if no force is over 0.15 eV/Å. A learned potential proposes how the ions follow a strain or a field, and directions in which it slides are pinned. That can leave one cell's modulus a fifth too high. The moduli are Voigt's averages, an upper bound. Neighbours are counted within 1.32 times the cation's usual distance to its three nearest anions, and their means are over the cations. The mean bond length averages each kind of bond's median. The formation energy is from the elements' crystals and molecules, whose runs had their own cutoff and k-meshes, with no correction. The electrons' responses are plain r²SCAN's. The spectrum is of independent electrons on a finer mesh, with the empty bands raised by HSE06's shift. Tauc's line is fitted where α is 30,000 to 200,000 per cm, and no gap is given where it ends well below the cells' lowest transitions. The index is at 633 nm, from ε∞ in a finite field, with that spectrum's dispersion.", "check_against_measurements": {"summary": "Against measurements on dense films and bulk glasses of oxides and oxynitrides, this method's mean error, and its root-mean-square error in a change, were: density 1% low and 5% (45 cases); Young's modulus 18% low and 21% (29 cases); index 1% high and 3% (34 cases); dielectric constant κ 3% low and 37% (76 cases); Tauc gap 13% low and 23% (31 cases, and 1 with no value). Over amorphous materials of all sorts, they were 1% high and 2% for 50 bond lengths, and 1% high and 13% for 53 coordination numbers. No formation energy or thermal conductivity was compared.", "properties": {"density": {"bar": "met", "least_change_taken_as_resolved": "12%"}, "Young's modulus": {"bar": "missed, with an error in a change of 21% (23% among films), against a bar of 11% and 64% for predicting no change", "least_change_taken_as_resolved": "26%"}, "refractive index": {"bar": "missed, with an error in a change of 4.1% among films, against a bar of 3.5% and 19% for predicting no change", "least_change_taken_as_resolved": "7%"}, "dielectric constant κ": {"bar": "missed, with an error in a change of 37% (45% among films), against a bar of 15% and 90% for predicting no change", "least_change_taken_as_resolved": "57%"}, "Tauc gap": {"bar": "missed, with an error in a change of 23%, against a bar of 9% and 39% for predicting no change", "least_change_taken_as_resolved": "26%"}, "mean bond length": {"bar": "missed, with an error in a change of 2.7% among films, against a bar of 2% and 22% for predicting no change", "least_change_taken_as_resolved": "4%"}, "mean coordination number": {"bar": "missed, with an error in a change of 13% (15% among films), against a bar of 10% and 69% for predicting no change", "least_change_taken_as_resolved": "17%"}}}, "atoms_in_the_cell": {"N": 30, "O": 29, "Si": 29, "Zr": 8}, "density_g_per_cm3": 3.468, "youngs_modulus_gpa": 153.488, "mean_coordination": 4.514, "mean_bond_length_angstrom": 1.856, "formation_energy_ev_per_atom": -2.039, "static_dielectric_constant": 10.144, "refractive_index": 1.993, "tauc_gap_ev": 3.55, "bulk_modulus_gpa": 106.808, "shear_modulus_gpa": 60.884, "electronic_dielectric_constant": 3.826, "hse06_gap_between_levels_at_gamma_ev": 3.165, "failures": [], "structure_from_the_learned_potential": {"cubic_cell_side_angstrom": 10.531, "positions_angstrom": {"N": [[3.15, 2.235, 7.184], [0.852, 3.471, 2.684], [8.283, 4.243, 3.952], [6.795, 10.286, 7.024], [1.326, 5.301, 8.059], [7.227, 4.502, 6.425], [0.353, 2.199, 0.288], [6.825, 7.741, 5.144], [2.05, 0.032, 0.738], [8.093, 7.132, 2.208], [7.551, 10.365, 2.439], [10.308, 0.407, 6.623], [8.006, 4.386, 1.005], [10.078, 5.288, 6.323], [4.383, 4.688, 7.311], [9.135, 4.547, 8.922], [6.634, 9.405, 9.884], [5.834, 2.397, 7.982], [4.321, 6.346, 5.056], [4.64, 10.504, 8.737], [5.485, 1.311, 0.745], [10.325, 8.856, 2.478], [3.176, 2.053, 9.704], [8.905, 9.713, 4.652], [0.042, 0.704, 2.95], [8.509, 1.499, 8.561], [2.764, 9.55, 2.968], [4.593, 9.265, 0.917], [3.61, 6.134, 9.317], [10.205, 7.902, 6.427]], "O": [[9.146, 9.401, 8.487], [10.222, 6.254, 1.266], [3.388, 2.887, 1.811], [8.084, 6.708, 10.162], [7.301, 1.871, 5.791], [9.991, 6.424, 3.946], [1.749, 5.533, 5.197], [2.85, 5.258, 2.874], [8.958, 2.342, 1.894], [0.703, 0.484, 8.965], [5.314, 0.383, 3.478], [1.325, 2.566, 5.319], [5.487, 7.998, 7.752], [3.283, 0.931, 4.845], [6.385, 5.169, 8.857], [4.734, 3.937, 10.364], [2.272, 7.855, 0.841], [1.081, 9.527, 4.775], [9.525, 2.826, 5.456], [0.274, 2.875, 7.691], [4.614, 9.104, 5.007], [3.575, 3.641, 4.762], [5.382, 7.81, 2.898], [8.26, 6.912, 7.718], [0.064, 7.374, 9.137], [5.679, 6.361, 0.632], [6.601, 2.551, 2.753], [2.233, 7.456, 6.878], [1.983, 4.642, 0.399]], "Si": [[9.747, 7.292, 2.546], [7.886, 3.511, 2.448], [2.255, 4.074, 1.909], [4.242, 2.485, 0.496], [2.973, 2.346, 5.54], [5.259, 10.331, 10.365], [5.914, 4.067, 7.46], [10.27, 9.495, 5.648], [6.299, 0.997, 2.276], [7.961, 5.759, 8.865], [6.003, 9.436, 8.285], [9.159, 10.129, 2.982], [3.254, 5.227, 4.466], [1.586, 1.115, 10.186], [9.596, 7.938, 8.041], [0.149, 2.003, 6.301], [5.012, 5.522, 10.032], [3.89, 10.221, 4.018], [2.961, 9.303, 1.255], [5.246, 7.585, 4.45], [4.219, 1.534, 8.26], [8.524, 5.985, 1.03], [0.09, 2.094, 1.996], [9.781, 0.338, 8.271], [7.912, 3.346, 5.396], [1.011, 6.412, 6.558], [7.15, 1.37, 7.44], [10.389, 4.475, 7.781], [1.09, 9.835, 3.154]], "Zr": [[1.584, 6.529, 10.183], [0.034, 4.422, 4.346], [6.898, 9.839, 4.954], [4.052, 6.783, 7.243], [6.394, 8.148, 1.178], [9.019, 2.855, 10.178], [8.307, 6.419, 5.469], [2.908, 4.041, 8.61]]}}, "structure_relaxed_by_dft": {"cubic_cell_side_angstrom": 10.516, "positions_angstrom": {"N": [[3.147, 2.241, 7.162], [0.859, 3.485, 2.669], [8.277, 4.238, 3.953], [6.787, 10.27, 6.998], [1.309, 5.29, 8.062], [7.202, 4.497, 6.401], [0.351, 2.191, 0.274], [6.839, 7.744, 5.145], [2.085, 0.068, 0.771], [8.089, 7.107, 2.218], [7.557, 10.369, 2.423], [10.292, 0.401, 6.625], [7.984, 4.374, 0.997], [10.075, 5.276, 6.315], [4.355, 4.702, 7.281], [9.094, 4.52, 8.92], [6.65, 9.42, 9.888], [5.81, 2.399, 7.953], [4.338, 6.349, 5.047], [4.652, 10.487, 8.706], [5.451, 1.307, 0.746], [10.315, 8.84, 2.489], [3.151, 2.042, 9.678], [8.902, 9.727, 4.648], [0.064, 0.704, 2.936], [8.48, 1.495, 8.543], [2.779, 9.513, 2.972], [4.584, 9.215, 0.871], [3.597, 6.14, 9.298], [10.188, 7.879, 6.411]], "O": [[9.085, 9.37, 8.444], [10.211, 6.238, 1.242], [3.393, 2.912, 1.81], [8.032, 6.702, 10.156], [7.264, 1.863, 5.758], [10.002, 6.395, 3.937], [1.759, 5.533, 5.193], [2.857, 5.291, 2.862], [8.966, 2.351, 1.903], [0.673, 0.414, 8.988], [5.314, 0.366, 3.461], [1.316, 2.563, 5.31], [5.537, 7.965, 7.787], [3.288, 0.942, 4.819], [6.352, 5.164, 8.845], [4.699, 3.928, 10.31], [2.235, 7.86, 0.849], [1.095, 9.517, 4.782], [9.504, 2.825, 5.483], [0.27, 2.859, 7.705], [4.615, 9.1, 5.038], [3.568, 3.646, 4.733], [5.403, 7.887, 2.908], [8.236, 6.87, 7.701], [0.024, 7.352, 9.132], [5.662, 6.321, 0.67], [6.601, 2.543, 2.76], [2.226, 7.446, 6.899], [1.987, 4.649, 0.389]], "Si": [[9.748, 7.268, 2.547], [7.882, 3.515, 2.451], [2.257, 4.1, 1.908], [4.211, 2.481, 0.486], [2.971, 2.353, 5.519], [5.245, 10.316, 10.34], [5.878, 4.068, 7.417], [10.262, 9.471, 5.646], [6.293, 0.999, 2.262], [7.928, 5.739, 8.86], [6.029, 9.425, 8.281], [9.16, 10.122, 2.977], [3.26, 5.24, 4.456], [1.581, 1.099, 10.164], [9.562, 7.909, 8.013], [0.154, 1.991, 6.311], [4.996, 5.523, 10.019], [3.892, 10.199, 4.022], [2.969, 9.288, 1.256], [5.262, 7.592, 4.453], [4.206, 1.529, 8.236], [8.507, 5.97, 1.032], [0.114, 2.097, 1.988], [9.744, 0.32, 8.263], [7.893, 3.333, 5.379], [1.005, 6.396, 6.558], [7.123, 1.369, 7.422], [10.358, 4.464, 7.783], [1.107, 9.814, 3.156]], "Zr": [[1.574, 6.535, 10.155], [0.058, 4.392, 4.365], [6.9, 9.848, 4.929], [4.059, 6.808, 7.24], [6.407, 8.124, 1.162], [8.992, 2.822, 10.172], [8.281, 6.37, 5.442], [2.903, 4.05, 8.601]]}}, "run_times": ["melt and quench on the learned potential PET-MAD-S 1.6 (with VASP's single points, to correct its pressure), 6 runs (96 to 104 atoms): 5,525 to 9,764 s each on 4 vCPUs (AMD EPYC).", "r²SCAN+rVV10 relaxation in VASP, 6 runs (96 to 104 atoms): 140 to 504 s each on 16 vCPUs (AMD EPYC, Intel Xeon).", "r²SCAN response to a field in VASP, 4 runs (96 to 104 atoms): 961 to 4,154 s each on 16 vCPUs (AMD EPYC, Intel Xeon).", "r²SCAN+rVV10 force constants in VASP, 4 runs (96 to 104 atoms): 260 to 609 s each on 16 vCPUs (AMD EPYC).", "r²SCAN+rVV10 elastic constants in VASP, 6 runs (96 to 104 atoms): 498 to 1,000 s each on 16 vCPUs (AMD EPYC).", "HSE06 levels in VASP, 4 runs (96 to 104 atoms): 116 to 189 s each on 16 vCPUs (AMD EPYC, Intel Xeon).", "r²SCAN optical spectrum in VASP, 4 runs (96 to 104 atoms): 259 to 756 s each on 16 vCPUs (AMD EPYC, Intel Xeon)."]}